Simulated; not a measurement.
{"formula": "Ti2N", "space_group": "I4_1/amd", "property": "lattice thermal conductivity", "of": {"temperature_K": 600}, "method": {"name": "the phonons' Boltzmann equation with three-phonon, four-phonon and isotope scattering but none by electrons, and wave-like tunnelling between branches, on forces from r²SCAN", "program": "The DFT code, phono3py 4.13 and FourPhonon 1.3, with our own scripts for the force constants", "known_error": "In our test on six metals, against the lattice's part in published calculations that have the electrons' scattering, three came within 15% and three were about 2 to 4 times too high, and four carbides and nitrides that we checked for their high values were 4 to 9 times too high."}, "notes": ["The conductivity is a mean over directions, for the perfect lattice as it is at 0 K, whether or not that survives to this temperature.", "The force constants were fitted to the forces in 108 randomly displaced supercells, without the long-range forces of Born charges, which need a gap.", "In r²SCAN the crystal has no gap, or one of under 0.1 eV. Heat that electrons carry, which is most of a good metal's, is left out, and so is their scattering of phonons. In our test, InAs, InSb and black phosphorus, whose calculated gaps are under 0.1 eV, came within 13% of their measured conductivities. Cu, TiC and θ-TaN came within 15% of the lattice's part in published calculations that have that scattering, but W was 4 times as high. Al was about 2 to 3.5 times as high as published even without it. TiN, HfN, TaC and NbC, which were checked for their high values, were 4 to 9 times as high as published lattice parts.", "The strongest bonds set the cubic forces' share, which says little of a loosely held atom.", "The carriers' medians are weighted by the heat that each mode carries, and that of the free path needn't be the product of the other two. These medians follow whichever modes still carry the heat, so more scattering can raise them.", "Branches are counted from the lowest at each wavevector.", "The phonons' mesh has 2,366 wavevectors, and a listed mode's share of the heat is that of all its equivalent wavevectors together. The modes nearest Γ also stand for the longer waves that the mesh misses, so their shares, and those of the lowest frequencies, depend on the mesh.", "Tunnelling between branches is in the conductivity, and is left out of the shares of the heat and of the medians.", "The grains' walls are taken to scatter every phonon. The values by axis within one grain have the bulk crystal's tunnelling.", "The heat capacity and the diffusivity too are the vibrations' alone.", "The supercells' electrons are smeared by 0.2 eV, which weakens any anomaly that comes from the Fermi surface.", "Wavevectors q are in the reciprocal axes of the conventional cell.", "The remaining notes are on the crystal's structure and ground state.", "A real form can lie above another if it is made at high pressure or temperature. DFT can also misrank two forms, as r²SCAN puts rutile above anatase, and hcp Co above bcc."], "caution": "Some of these results are doubtful; see the notes after them.", "structure": {"origin_choice": 2, "cell": {"a": 4.128, "c": 8.856}, "sites": [["Ti", "8e", 0, 0.25, 0.1061], ["N", "4a", 0, 0.75, 0.125]], "relaxed_in": "r²SCAN", "starting_structure": "a measured one from the Crystallography Open Database"}, "values": {"conductivity_W_per_m_K": 23, "conductivity_by_axis_W_per_m_K": {"a": 24, "b": 24, "c": 22}, "isotopically_pure_conductivity_W_per_m_K": 24, "conductivity_in_100_nm_grains_W_per_m_K": 14, "conductivity_by_axis_within_one_100_nm_grain_W_per_m_K": {"a": 15, "b": 15, "c": 11}, "frequency_below_which_heat_is_carried_in_100_nm_grains_cm-1": {"50%": 146, "90%": 251}, "percent_of_heat_by_the_lowest_three_branches_in_100_nm_grains": 75, "lattice_thermal_diffusivity_mm2_per_s": 7.5, "isochoric_heat_capacity_MJ_per_m3_K": 3.05, "heat_carriers": {"median_free_path_nm": 53, "median_speed_km_per_s": 4.2, "median_lifetime_ps": 11, "percent_of_heat_capacity_that_carries_half_the_heat": 1.3}, "frequency_below_which_heat_is_carried_cm-1": {"50%": 113, "90%": 219}, "percent_of_heat_by_frequency_cm-1": {"0 to 50": 14, "50 to 100": 29, "100 to 150": 25, "150 to 200": 17, "200 to 250": 9, "250 to 300": 3, "over 300": 3}, "percent_of_heat_by_branch": {"1": 24, "2": 28, "3": 32, "4": 4, "5": 3, "6": 3, "7 to 18": 6}, "modes_that_carry_the_most_heat": [{"branch": 3, "at": "q = (1/13, 0, 1/7)", "equivalent_wavevectors": 8, "frequency_cm-1": 69, "speed_km_per_s": 8.1, "lifetime_ps": 37, "percent_of_heat": 3.2}, {"branch": 2, "at": "q = (1/13, 0, 0)", "equivalent_wavevectors": 4, "frequency_cm-1": 31, "speed_km_per_s": 5.0, "lifetime_ps": 130, "percent_of_heat": 2.6}, {"branch": 3, "at": "q = (1/13, 0, 0)", "equivalent_wavevectors": 4, "frequency_cm-1": 56, "speed_km_per_s": 8.5, "lifetime_ps": 40, "percent_of_heat": 2.4}, {"branch": 1, "at": "q = (1/13, 0, 1/7)", "equivalent_wavevectors": 8, "frequency_cm-1": 37, "speed_km_per_s": 4.5, "lifetime_ps": 88, "percent_of_heat": 2.4}, {"branch": 3, "at": "q = (1/13, 1/13, 1/7)", "equivalent_wavevectors": 8, "frequency_cm-1": 84, "speed_km_per_s": 7.8, "lifetime_ps": 28, "percent_of_heat": 2.0}, {"branch": 1, "at": "q = (1/13, 0, 0)", "equivalent_wavevectors": 4, "frequency_cm-1": 25, "speed_km_per_s": 4.1, "lifetime_ps": 130, "percent_of_heat": 1.9}, {"branch": 3, "at": "q = (0, 0, 1/7)", "equivalent_wavevectors": 2, "frequency_cm-1": 44, "speed_km_per_s": 8.0, "lifetime_ps": 68, "percent_of_heat": 1.5}, {"branch": 2, "at": "q = (1/13, 0, 1/7)", "equivalent_wavevectors": 8, "frequency_cm-1": 42, "speed_km_per_s": 4.9, "lifetime_ps": 41, "percent_of_heat": 1.3}], "heat_capacity_weighted_anharmonic_linewidth_percent_of_frequency": 1.0, "cubic_forces_at_classical_thermal_displacements_percent_of_harmonic": 17, "four_phonon_percent_of_heat_carrying_phonons_scattering": 5, "tunnelling_percent_of_conductivity": 1}, "ground_state": {"method": "r²SCAN", "program": "dft", "energy_above_hull_meV_per_atom": 16, "magnetic_order": "none"}, "notes_on_the_results": {"notes": ["Its phonons live so long that scattering by electrons, which is left out, may well dominate. So the conductivity may be several times too high, and fall too fast with temperature.", "The conductivity would be 7% higher without four-phonon scattering, and 4% lower in the relaxation-time approximation.", "Our own correction for the longest sound waves, which phono3py's mesh samples poorly, gives 10% of the conductivity.", "By the fitted force constants, the lowest optical mode at Γ is 219 cm⁻¹, moving the atoms mostly perpendicular to c, with 100% of its kinetic energy on Ti; and the lowest mode of the waves that double the cell, at q = (1/2, 1/2, 0), is 70 cm⁻¹, moving the atoms mostly perpendicular to c, with 100% of its kinetic energy on Ti.", "A separate calculation of its harmonic spectrum, by frozen waves, found no imaginary mode at its own wavevectors.", "The remaining notes are on the crystal's structure and ground state.", "The crystal lies 16 meV per atom above another structure of this formula, a measured one (COD 1100031) in space group P4_2/mnm."]}, "run_times": {"this_property": ["Drawing of randomly displaced supercells: 1 s on 4 vCPUs (AMD EPYC).", "r²SCAN single point, 104 runs: from 9 s (18 atoms, 90 k-points) to 44 s (30 atoms, 60 k-points) on 16 vCPUs (AMD EPYC), summing to 32 min.", "r²SCAN single point, 8 runs (18 atoms, 75 k-points): 28 to 37 s each on 4 vCPUs (AMD EPYC), summing to 4.3 min.", "phono3py and FourPhonon, phonon Boltzmann transport with three-phonon scattering and randomly sampled four-phonon processes, after a fit of force constants to given forces (6 atoms, 2,366 three-phonon q-points): 3.5 min on 16 vCPUs (AMD EPYC).", "Together these used 9.8 vCPU-hours."]}}